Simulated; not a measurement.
{"formula": "SrMgF4", "space_group": "P2_1", "property": "relaxed structure and ground state", "method": {"name": "optB88-vdW", "program": "VASP 6.6.1", "in_general": "The crystal is relaxed with density functional theory in VASP, a plane-wave PAW code, using optB88-vdW, a nonlocal van der Waals functional, with spin. DFT starts from a learned potential's guess (PET-MAD or PET-OMat) where that lies near the starting structure, and from the starting structure too where the guess goes far. A few collinear magnetic orders are tried wherever a moment survives, and the relaxation keeps the starting symmetry unless such an order lowers it. All this is at 0 K, for perfectly ordered crystals, without zero-point energy, spin–orbit coupling or a Hubbard U. VASP gives the energies, forces and stresses, and our own optimiser moves the atoms and the cell, with the stress corrected for the finite cutoff."}, "values": {"volume_Å3_per_atom": 13.4, "density_g_per_cm3": 3.88, "formation_energy_eV_per_atom": -3.978, "band_gap_eV": 6.82, "least_direct_gap_eV": 6.82, "magnetic_order": "none"}, "structure": {"cell": {"a": 7.51, "b": 16.99, "c": 7.831, "beta": 104.97}, "sites": [["Sr", "2a", 0.1569, 0, 0.1631], ["Sr", "2a", 0.1503, 0.6701, 0.6599], ["Sr", "2a", 0.167, 0.3349, 0.6648], ["Sr", "2a", 0.1833, 0.6813, 0.168], ["Sr", "2a", 0.2157, 0.0196, 0.6835], ["Sr", "2a", 0.231, 0.3548, 0.1823], ["Mg", "2a", 0.3267, 0.8598, 0.4564], ["Mg", "2a", 0.3265, 0.8572, 0.9557], ["Mg", "2a", 0.3324, 0.1937, 0.9604], ["Mg", "2a", 0.3394, 0.1928, 0.4557], ["Mg", "2a", 0.3381, 0.5246, 0.4621], ["Mg", "2a", 0.3428, 0.5253, 0.9584], ["F", "2a", 0.0886, 0.9203, 0.869], ["F", "2a", 0.0948, 0.5841, 0.3844], ["F", "2a", 0.0983, 0.9253, 0.431], ["F", "2a", 0.1001, 0.2594, 0.9294], ["F", "2a", 0.1134, 0.2602, 0.3726], ["F", "2a", 0.1114, 0.5894, 0.915], ["F", "2a", 0.1597, 0.7656, 0.429], ["F", "2a", 0.1712, 0.1002, 0.3996], ["F", "2a", 0.171, 0.4337, 0.9018], ["F", "2a", 0.1791, 0.0987, 0.941], ["F", "2a", 0.2134, 0.4254, 0.4471], ["F", "2a", 0.2102, 0.756, 0.9082], ["F", "2a", 0.2716, 0.1902, 0.6913], ["F", "2a", 0.2714, 0.8583, 0.1928], ["F", "2a", 0.3366, 0.5478, 0.7098], ["F", "2a", 0.3515, 0.506, 0.2122], ["F", "2a", 0.3855, 0.8706, 0.7199], ["F", "2a", 0.3886, 0.2076, 0.2205], ["F", "2a", 0.4203, 0.9726, 0.4529], ["F", "2a", 0.4238, 0.9681, 0.0076], ["F", "2a", 0.4307, 0.3058, 0.9469], ["F", "2a", 0.4342, 0.6341, 0.4442], ["F", "2a", 0.4523, 0.298, 0.5293], ["F", "2a", 0.4521, 0.6303, 0.041]], "relaxed_in": "optB88-vdW", "starting_structure": "a measured one from the Crystallography Open Database", "before_relaxation": {"space_group": "P2_1", "cell": {"a": 7.493, "b": 16.925, "c": 7.825, "beta": 105.04}, "sites": [["Sr", "2a", 0.1619, 0, 0.1651], ["Sr", "2a", 0.1635, 0.6701, 0.6649], ["Sr", "2a", 0.1692, 0.3342, 0.6655], ["Sr", "2a", 0.1836, 0.6773, 0.1689], ["Sr", "2a", 0.2084, 0.0159, 0.6802], ["Sr", "2a", 0.2217, 0.3509, 0.1805], ["Mg", "2a", 0.329, 0.8571, 0.4579], ["Mg", "2a", 0.3296, 0.8553, 0.9568], ["Mg", "2a", 0.3317, 0.1908, 0.9597], ["Mg", "2a", 0.3367, 0.1904, 0.4568], ["Mg", "2a", 0.3366, 0.5228, 0.4621], ["Mg", "2a", 0.3408, 0.523, 0.9577], ["F", "2a", 0.0934, 0.9186, 0.8749], ["F", "2a", 0.0952, 0.5835, 0.3906], ["F", "2a", 0.0993, 0.922, 0.4246], ["F", "2a", 0.1006, 0.2561, 0.9221], ["F", "2a", 0.1079, 0.2565, 0.3804], ["F", "2a", 0.1103, 0.5874, 0.9095], ["F", "2a", 0.1631, 0.7637, 0.4274], ["F", "2a", 0.1717, 0.0972, 0.4035], ["F", "2a", 0.1715, 0.4314, 0.9036], ["F", "2a", 0.1778, 0.0958, 0.9344], ["F", "2a", 0.2035, 0.4248, 0.4416], ["F", "2a", 0.2036, 0.7564, 0.9114], ["F", "2a", 0.2838, 0.1893, 0.6962], ["F", "2a", 0.2872, 0.8586, 0.1963], ["F", "2a", 0.3337, 0.5418, 0.7102], ["F", "2a", 0.3437, 0.5101, 0.2099], ["F", "2a", 0.3753, 0.867, 0.719], ["F", "2a", 0.3776, 0.2042, 0.2174], ["F", "2a", 0.4252, 0.97, 0.4613], ["F", "2a", 0.4286, 0.966, 0.0008], ["F", "2a", 0.4302, 0.3029, 0.9537], ["F", "2a", 0.4351, 0.6329, 0.4534], ["F", "2a", 0.4467, 0.297, 0.5192], ["F", "2a", 0.4481, 0.6293, 0.0251]]}}, "measured": ["Measured at 298 K: a = 7.493 Å, b = 16.925 Å, c = 7.825 Å and β = 105.04° (Ishizawa et al., Acta Crystallographica C, 2001; COD 2012071). The relaxed volume is 0.7% larger. In the measured cell, the relaxed fractional coordinates put every atom within 0.13 Å of its measured place."], "notes_on_the_results": {"notes": ["Relaxed SrMgF₄: space group P2_1, 72 atoms in the primitive cell, 13.40 Å³ per atom, 3.88 g/cm³", "Neighbours: Sr1 and Sr3 have 9 F at 2.39 to 2.70 Å. Sr2 has 10 F (7 at 2.38 to 2.62 and 3 at 3.10 to 3.41 Å) and 2 Mg at 3.41 and 3.44 Å [1 more F at 3.64 Å]. Sr4 has 9 F (7 at 2.45 to 2.62 and 2 at 2.98 to 3.07 Å) [1 more F at 3.22 Å]. Sr5 has 10 F at 2.50 to 3.15 Å [2 more F at 3.41 to 3.51 Å]. Sr6 has 10 F at 2.43 to 2.96 Å. Mg1, Mg2, Mg3, Mg4, Mg5 and Mg6 have 6 F at 1.92 to 2.05 Å [MgF₆ octahedron, angles 77 to 102°]. F1, F2, F3, F4, F5, F6, F7, F8 and F9 have 1 Mg at 1.99 to 2.04 Å and 3 Sr at 2.44 to 2.65 Å. F10 has 1 Mg at 1.97 Å and 3 Sr (1 at 2.45, 1 at 2.50 and 1 at 2.98 Å). F11 and F12 have 1 Mg at 1.92 Å and 2 Sr at 2.38 to 2.45 Å. F13 and F14 have 2 Mg at 2.00 to 2.04 Å (153 to 157° apart) and 2 Sr (1 at 2.55 to 2.57 and 1 at 2.93 to 3.07 Å). F15, F22 and F24 have 2 Mg at 1.95 to 2.01 Å (137 to 157° apart) and 1 Sr at 2.48 to 2.62 Å. F16 has 2 Mg at 2.00 and 2.01 Å (161° apart) and 3 Sr (1 at 2.71, 1 at 3.15 and 1 at 3.22 Å). F17, F19, F20, F21 and F23 have 2 Mg at 1.94 to 2.05 Å (134 to 153° apart) and 2 Sr at 2.60 to 2.96 Å. F18 has 2 Mg at 1.98 and 1.99 Å (154° apart) and 2 Sr at 2.75 and 3.41 Å. The shortest Sr–Mg distance is 3.33 Å, Mg–Mg 3.69 Å and Sr–Sr 3.91 Å.", "Formation energy: −3.978 eV per atom, from fcc Sr (space group Fm-3m), hcp Mg (space group P6_3/mmc) and F₂ molecules.", "Magnetism: no moments survive from a start with parallel spins.", "Band gap (optB88-vdW): 6.82 eV, direct, at Γ."]}, "run_times": {"this_calculation": ["The learned potential PET-MAD, first guess at the structure, which DFT may not use (72 atoms): 14 s on 4 vCPUs (Intel Xeon).", "VASP, optB88-vdW single point, 2 runs (72 atoms): 16 min (6 k-points, spin-polarised, light settings) and 68 min (20 k-points) on 32 vCPUs.", "The learned potential PET-OMat, finite-difference Hessian to precondition DFT's relaxation (72 atoms): 42 s on 4 vCPUs (AMD EPYC).", "VASP, optB88-vdW relaxation (72 atoms, 6 k-points, 5 steps): 41 min on 32 vCPUs (AMD EPYC).", "VASP, optB88-vdW single point with band energies (72 atoms, 12 k-points, bands at 47 k-points): 71 min on 32 vCPUs (AMD EPYC).", "Together these used 105 vCPU-hours."]}}